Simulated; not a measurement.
{"material": "amorphous Nb₂O₅ on GaAs", "family": "amorphous insulators on silicon, germanium and other cubic channels", "design": {"channel": "GaAs", "host": "Nb", "guest": null, "share": 0.3, "nitrogen": 0}, "what": "one periodic stack of amorphous Nb₂O₅ and GaAs(001), with two interfaces", "formula": "Ga48Nb36As40O102", "method": "A stack is periodic, with two abrupt interfaces on GaAs(001), and has no native oxide, interlayer, hydrogen or fixed charge. Both of the channel's faces end in Ga. The insulator has just enough extra anions to take the electrons of the faces' cut bonds. The insulator was melted and quenched between the faces by the learned potential PET-MAD, with every mass set to 25 u, under restraints that keep the channel whole, its back bonds free of anions, the anions apart and the film unpolarised. Then r²SCAN relaxed it for up to about eight steps at one k-point, with the channel's inner planes held, and lined up the two sides by the potentials at their atoms. The insulator's edges are medians over 6 cells of the glass alone, which PET-MAD quenched and r²SCAN relaxed. They are from PBE0 with 1/ε∞ of exact exchange, in one snapshot of PET-MAD's zero-point and 300 K vibrations. The channel's edges are HSE06's at r²SCAN's lattice, with the valence edge raised as spin–orbit coupling raises r²SCAN's. The code is our DFT code, but for the channel's lattice and spin–orbit shift and the glass's ε∞, which are VASP's.", "check_against_measurements": {"summary": "This method failed its check, against internal photoemission from one group on 12 channels and photoemission from seven groups on silicon. Between channels, a change in the insulator's conduction edge over the channel's valence edge was 0.68 eV off (root mean square), where 0.5 was allowed and predicting no change gives 0.70. A change of insulator was 0.69 eV off for electrons, against 0.64, and 0.87 for holes, against 0.92. Without silica, both were about twice as far off as predicting no change. Against internal photoemission, the conduction edges of insulators other than silica lay 0.5 eV too low on silicon, on average, and 0.5 eV too high on germanium. Barriers for holes were 0.7 eV too high on average, and Al₂O₃'s and HfO₂'s on silicon 0.9 to 2.3 eV too high. Nine of the alloy channels weren't compared, SiGe among them. The channel's gap, which the barrier for electrons subtracts, is unchecked, as are the density, the permittivity and the bonds.", "properties": {}}, "caveats": ["The potential feels no long-range field, and it sets where the ions near the interface end up, and so the interface's dipole. Melting eight pairs again in r²SCAN moved their mean barriers by up to 0.7 eV, and the standard errors leave that out.", "A stack has a gap if r²SCAN gives it over 0.3 eV at its one k-point. The others are averaged in, and the mean is unsound if they are the majority.", "By our own rule, a cell is partly crystallised if its cations' strongest Bragg peak is over half a perfect crystal's. Glassy ones have 0.15 to 0.4 of it, and some lie between.", "The hybrid's gaps of these glasses can miss those of real films by about 2 eV either way. Silica's is 9.9 eV against a measured 8.9 (Afanas'ev and Stesmans, 2000)."], "this_stack": {"electron_barrier_ev": -0.191, "hole_barrier_ev": 4.228, "r2scan_gap_at_one_k_point_ev": 0.044}, "mean_of_all_stacks": {"electron_barrier_ev": 0.616, "hole_barrier_ev": 3.42, "percent_with_a_gap": 90.0}, "partly_crystallised": false, "strongest_bragg_peak_of_the_cations": 0.295, "mean_atom_of_the_channel_faces": {"bonds_to_insulator_anions": 2.125, "bonds_to_insulator_cations": 0.062, "bonds_along_the_face": 0.0, "share_with_under_four_bonds": 0.0}, "largest_force_left_ev_angstrom": 0.309, "quench_ps": 13.8, "structure_from_learned_potential": {"lattice_angstrom": [[11.336, 0.0, 0.0], [0.0, 11.336, 0.0], [0.0, 0.0, 39.571]], "sites_fractional": [["Ga", 0.0228, 0.019, 0.3473], ["Ga", 0.2257, 0.243, 0.3541], ["Ga", 0.956, 0.4439, 0.3651], ["Ga", 0.1992, 0.7797, 0.3806], ["Ga", 0.5224, 0.0546, 0.3642], ["Ga", 0.7442, 0.2422, 0.3595], ["Ga", 0.5041, 0.5117, 0.3511], ["Ga", 0.7247, 0.7348, 0.3648], ["As", 0.1121, 0.3824, 0.3225], ["As", 0.3804, 0.1363, 0.3226], ["As", 0.1381, 0.861, 0.3235], ["As", 0.3602, 0.6365, 0.3235], ["As", 0.6287, 0.3734, 0.3218], ["As", 0.8723, 0.1298, 0.3194], ["As", 0.6189, 0.8834, 0.3287], ["As", 0.8701, 0.6164, 0.3299], ["Ga", 0.9998, 0.2515, 0.2853], ["Ga", 0.2571, 1.0, 0.2876], ["Ga", 0.9973, 0.7418, 0.2896], ["Ga", 0.254, 0.5044, 0.2871], ["Ga", 0.5019, 0.2555, 0.2857], ["Ga", 0.7467, 0.995, 0.2881], ["Ga", 0.4968, 0.7501, 0.2893], ["Ga", 0.7522, 0.5032, 0.2878], ["As", 0.125, 0.125, 0.2507], ["As", 0.375, 0.375, 0.2507], ["As", 0.125, 0.625, 0.2507], ["As", 0.375, 0.875, 0.2507], ["As", 0.625, 0.125, 0.2507], ["As", 0.875, 0.375, 0.2507], ["As", 0.625, 0.625, 0.2507], ["As", 0.875, 0.875, 0.2507], ["Ga", 0.0, 0.0, 0.2149], ["Ga", 0.25, 0.25, 0.2149], ["Ga", 0.0, 0.5, 0.2149], ["Ga", 0.25, 0.75, 0.2149], ["Ga", 0.5, 0.0, 0.2149], ["Ga", 0.75, 0.25, 0.2149], ["Ga", 0.5, 0.5, 0.2149], ["Ga", 0.75, 0.75, 0.2149], ["As", 0.125, 0.375, 0.1791], ["As", 0.375, 0.125, 0.1791], ["As", 0.125, 0.875, 0.1791], ["As", 0.375, 0.625, 0.1791], ["As", 0.625, 0.375, 0.1791], ["As", 0.875, 0.125, 0.1791], ["As", 0.625, 0.875, 0.1791], ["As", 0.875, 0.625, 0.1791], ["Ga", 0.0, 0.25, 0.1432], ["Ga", 0.25, 0.0, 0.1432], ["Ga", 0.0, 0.75, 0.1432], ["Ga", 0.25, 0.5, 0.1432], ["Ga", 0.5, 0.25, 0.1432], ["Ga", 0.75, 0.0, 0.1432], ["Ga", 0.5, 0.75, 0.1432], ["Ga", 0.75, 0.5, 0.1432], ["As", 0.125, 0.125, 0.1074], ["As", 0.375, 0.375, 0.1074], ["As", 0.125, 0.625, 0.1074], ["As", 0.375, 0.875, 0.1074], ["As", 0.625, 0.125, 0.1074], ["As", 0.875, 0.375, 0.1074], ["As", 0.625, 0.625, 0.1074], ["As", 0.875, 0.875, 0.1074], ["Ga", 0.9935, 0.0044, 0.0714], ["Ga", 0.2467, 0.2541, 0.0698], ["Ga", 0.9958, 0.5024, 0.0729], ["Ga", 0.2451, 0.7573, 0.0719], ["Ga", 0.4952, 0.004, 0.0712], ["Ga", 0.7441, 0.2562, 0.0726], ["Ga", 0.4943, 0.5051, 0.0717], ["Ga", 0.7452, 0.7576, 0.0718], ["As", 0.1117, 0.3777, 0.0381], ["As", 0.3675, 0.1202, 0.0333], ["As", 0.1174, 0.8804, 0.0356], ["As", 0.3667, 0.6304, 0.0375], ["As", 0.6187, 0.3785, 0.0356], ["As", 0.8667, 0.1345, 0.0383], ["As", 0.6279, 0.889, 0.0357], ["As", 0.868, 0.628, 0.0384], ["Ga", 0.9858, 0.2536, 0.9996], ["Ga", 0.2, 0.0332, 0.9985], ["Ga", 0.0178, 0.7237, 0.0044], ["Ga", 0.216, 0.5197, 0.0049], ["Ga", 0.5184, 0.2262, 0.0023], ["Ga", 0.738, 0.0339, 0.9994], ["Ga", 0.4931, 0.7616, 0.0064], ["Ga", 0.7641, 0.4894, 0.0027], ["O", 0.9282, 0.755, 0.9656], ["Nb", 0.4304, 0.222, 0.7619], ["O", 0.6437, 0.9166, 0.865], ["O", 0.848, 0.3394, 0.38], ["O", 0.6467, 0.4571, 0.7062], ["O", 0.7644, 0.029, 0.668], ["Nb", 0.6521, 0.0802, 0.7004], ["Nb", 0.9053, 0.2543, 0.7494], ["O", 0.9833, 0.93, 0.4569], ["O", 0.3212, 0.8728, 0.9062], ["O", 0.5742, 0.1554, 0.8731], ["O", 0.8654, 0.8988, 0.7909], ["O", 0.0194, 0.213, 0.4505], ["O", 0.4125, 0.763, 0.7108], ["Nb", 0.107, 0.2944, 0.907], ["O", 0.8693, 0.3613, 0.7165], ["Nb", 0.7545, 0.3577, 0.6751], ["O", 0.5463, 0.7459, 0.837], ["O", 0.5089, 0.0409, 0.9272], ["O", 0.0189, 0.8665, 0.8379], ["O", 0.7313, 0.5138, 0.9556], ["Nb", 0.1603, 0.0986, 0.7457], ["Nb", 0.2489, 0.0631, 0.4098], ["O", 0.3153, 0.226, 0.8554], ["O", 0.1128, 0.16, 0.9935], ["O", 0.6352, 0.14, 0.9779], ["O", 0.0838, 0.9739, 0.7762], ["O", 0.4657, 0.5152, 0.9323], ["O", 0.654, 0.0174, 0.8112], ["O", 0.9226, 0.0619, 0.5915], ["O", 0.7088, 0.9356, 0.7355], ["O", 0.8221, 0.7673, 0.8956], ["O", 0.5505, 0.9469, 0.6919], ["O", 0.88, 0.0499, 0.8555], ["Nb", 0.892, 0.0741, 0.929], ["O", 0.5663, 0.4066, 0.837], ["Nb", 0.0985, 0.8244, 0.7407], ["O", 0.6343, 0.6871, 0.7313], ["O", 0.0982, 0.4704, 0.7892], ["O", 0.5825, 0.6683, 0.9785], ["Nb", 0.9954, 0.4478, 0.8265], ["O", 0.6328, 0.2278, 0.6804], ["Nb", 0.4606, 0.6283, 0.4113], ["O", 0.2045, 0.0791, 0.4552], ["O", 0.8918, 0.1153, 0.7872], ["O", 0.8282, 0.9836, 0.9637], ["O", 0.1425, 0.1058, 0.3693], ["O", 0.4047, 0.0356, 0.3991], ["Nb", 0.7267, 0.3877, 0.8189], ["O", 0.4022, 0.9718, 0.8342], ["O", 0.1133, 0.7668, 0.9102], ["O", 0.245, 0.7619, 0.7676], ["O", 0.2976, 0.4305, 0.9743], ["O", 0.4231, 0.8562, 0.9735], ["Nb", 0.8592, 0.9875, 0.7495], ["O", 0.9487, 0.8785, 0.7241], ["O", 0.8636, 0.2489, 0.6524], ["Nb", 0.9866, 0.026, 0.8179], ["Nb", 0.8751, 0.3961, 0.936], ["Nb", 0.3072, 0.6653, 0.7354], ["O", 0.6909, 0.1564, 0.6068], ["O", 0.0618, 0.1197, 0.9099], ["Nb", 0.2028, 0.3873, 0.7602], ["O", 0.9415, 0.9636, 0.3849], ["O", 0.4386, 0.5851, 0.7553], ["Nb", 0.8168, 0.1163, 0.6269], ["Nb", 0.5977, 0.5986, 0.9364], ["O", 0.7433, 0.0957, 0.9063], ["Nb", 0.9386, 0.75, 0.8147], ["Nb", 0.1222, 0.3358, 0.4311], ["O", 0.906, 0.113, 0.5055], ["O", 0.1033, 0.1358, 0.8247], ["O", 0.7736, 0.147, 0.7346], ["O", 0.2371, 0.5073, 0.7294], ["Nb", 0.0399, 0.0727, 0.4761], ["O", 0.9883, 0.1072, 0.7297], ["Nb", 0.3411, 0.3727, 0.9333], ["O", 0.0023, 0.6116, 0.8366], ["Nb", 0.2717, 0.0877, 0.8335], ["Nb", 0.5366, 0.8971, 0.819], ["Nb", 0.5562, 0.8306, 0.7274], ["O", 0.7819, 0.7171, 0.8297], ["Nb", 0.6841, 0.7354, 0.8696], ["O", 0.8293, 0.4604, 0.8467], ["O", 0.052, 0.7309, 0.3983], ["O", 0.2433, 0.2541, 0.4031], ["O", 0.1797, 0.9182, 0.4062], ["O", 0.6936, 0.4934, 0.7812], ["O", 0.4741, 0.3123, 0.8997], ["O", 0.0758, 0.2684, 0.7575], ["O", 0.2795, 0.0956, 0.7832], ["O", 0.2306, 0.4254, 0.902], ["O", 0.1598, 0.7229, 0.7097], ["O", 0.7478, 0.4618, 0.6445], ["O", 0.2013, 0.0007, 0.8672], ["Nb", 0.9489, 0.8432, 0.4141], ["O", 0.3169, 0.3554, 0.7895], ["O", 0.9015, 0.2026, 0.9578], ["O", 0.4993, 0.6303, 0.4531], ["O", 0.6622, 0.5887, 0.8883], ["O", 0.1114, 0.0586, 0.5202], ["O", 0.9762, 0.9239, 0.9173], ["O", 0.5938, 0.6452, 0.3783], ["O", 0.1247, 0.6284, 0.9854], ["O", 0.052, 0.3684, 0.9449], ["O", 0.2479, 0.2323, 0.9297], ["O", 0.4773, 0.192, 0.8085], ["O", 0.2773, 0.2327, 0.7341], ["O", 0.5192, 0.1196, 0.7376], ["O", 0.5704, 0.7654, 0.9151], ["Nb", 0.9847, 0.1233, 0.5483], ["O", 0.885, 0.3916, 0.9867], ["O", 0.516, 0.3571, 0.754], ["Nb", 0.4577, 0.887, 0.9291], ["O", 0.0516, 0.4482, 0.4033], ["O", 0.1902, 0.4069, 0.4635], ["O", 0.4769, 0.2729, 0.9589], ["O", 0.1909, 0.9702, 0.7201], ["O", 0.8849, 0.3533, 0.7915], ["O", 0.7088, 0.3126, 0.9286], ["Nb", 0.9579, 0.7226, 0.9219], ["Nb", 0.7155, 0.0716, 0.8538], ["Nb", 0.5909, 0.5179, 0.7449], ["O", 0.7277, 0.229, 0.8309], ["O", 0.0097, 0.7246, 0.7726], ["O", 0.9209, 0.306, 0.8991], ["O", 0.3252, 0.72, 0.4022], ["O", 0.6408, 0.1436, 0.38], ["O", 0.8027, 0.7763, 0.4057], ["Nb", 0.1479, 0.9404, 0.9119], ["O", 0.4383, 0.4762, 0.3935], ["O", 0.0756, 0.3621, 0.8563], ["O", 0.0169, 0.2665, 0.5566], ["Nb", 0.5909, 0.2026, 0.9273], ["Nb", 0.4819, 0.2728, 0.8514], ["O", 0.1978, 0.973, 0.9542], ["O", 0.9284, 0.554, 0.9208], ["O", 0.5087, 0.8663, 0.7721]]}, "structure_after_r2scan": {"lattice_angstrom": [[11.336, 0.0, 0.0], [0.0, 11.336, 0.0], [0.0, 0.0, 39.571]], "sites_fractional": [["Ga", 0.0244, 0.0169, 0.3465], ["Ga", 0.2253, 0.2458, 0.3527], ["Ga", 0.956, 0.4489, 0.3633], ["Ga", 0.1903, 0.7757, 0.3802], ["Ga", 0.5215, 0.0571, 0.3628], ["Ga", 0.7486, 0.2415, 0.3581], ["Ga", 0.5075, 0.5074, 0.3495], ["Ga", 0.7168, 0.7332, 0.3635], ["As", 0.1119, 0.3849, 0.3214], ["As", 0.379, 0.1378, 0.3216], ["As", 0.1368, 0.8569, 0.3227], ["As", 0.366, 0.633, 0.3216], ["As", 0.631, 0.3717, 0.3203], ["As", 0.8748, 0.128, 0.3183], ["As", 0.6162, 0.8843, 0.328], ["As", 0.867, 0.6185, 0.3293], ["Ga", 0.0008, 0.2522, 0.285], ["Ga", 0.256, 0.9993, 0.2878], ["Ga", 0.9944, 0.7415, 0.2892], ["Ga", 0.2523, 0.504, 0.2866], ["Ga", 0.5019, 0.2549, 0.285], ["Ga", 0.7461, 0.9941, 0.2878], ["Ga", 0.4986, 0.7527, 0.2885], ["Ga", 0.7532, 0.504, 0.2873], ["As", 0.125, 0.125, 0.2507], ["As", 0.375, 0.375, 0.2507], ["As", 0.125, 0.625, 0.2507], ["As", 0.375, 0.875, 0.2507], ["As", 0.625, 0.125, 0.2507], ["As", 0.875, 0.375, 0.2507], ["As", 0.625, 0.625, 0.2507], ["As", 0.875, 0.875, 0.2507], ["Ga", 0.0, 0.0, 0.2149], ["Ga", 0.25, 0.25, 0.2149], ["Ga", 0.0, 0.5, 0.2149], ["Ga", 0.25, 0.75, 0.2149], ["Ga", 0.5, 0.0, 0.2149], ["Ga", 0.75, 0.25, 0.2149], ["Ga", 0.5, 0.5, 0.2149], ["Ga", 0.75, 0.75, 0.2149], ["As", 0.125, 0.375, 0.1791], ["As", 0.375, 0.125, 0.1791], ["As", 0.125, 0.875, 0.1791], ["As", 0.375, 0.625, 0.1791], ["As", 0.625, 0.375, 0.1791], ["As", 0.875, 0.125, 0.1791], ["As", 0.625, 0.875, 0.1791], ["As", 0.875, 0.625, 0.1791], ["Ga", 0.0, 0.25, 0.1432], ["Ga", 0.25, 0.0, 0.1432], ["Ga", 0.0, 0.75, 0.1432], ["Ga", 0.25, 0.5, 0.1432], ["Ga", 0.5, 0.25, 0.1432], ["Ga", 0.75, 0.0, 0.1432], ["Ga", 0.5, 0.75, 0.1432], ["Ga", 0.75, 0.5, 0.1432], ["As", 0.125, 0.125, 0.1074], ["As", 0.375, 0.375, 0.1074], ["As", 0.125, 0.625, 0.1074], ["As", 0.375, 0.875, 0.1074], ["As", 0.625, 0.125, 0.1074], ["As", 0.875, 0.375, 0.1074], ["As", 0.625, 0.625, 0.1074], ["As", 0.875, 0.875, 0.1074], ["Ga", 0.9963, 0.0021, 0.0716], ["Ga", 0.2501, 0.2533, 0.0704], ["Ga", 0.0015, 0.4958, 0.0722], ["Ga", 0.247, 0.756, 0.0718], ["Ga", 0.4953, 0.0014, 0.0708], ["Ga", 0.7451, 0.2562, 0.0732], ["Ga", 0.4937, 0.5056, 0.0713], ["Ga", 0.7476, 0.7547, 0.0723], ["As", 0.1235, 0.3759, 0.0346], ["As", 0.3669, 0.1213, 0.0314], ["As", 0.1226, 0.8808, 0.0346], ["As", 0.3655, 0.6297, 0.0353], ["As", 0.6242, 0.3813, 0.0354], ["As", 0.8729, 0.1383, 0.0389], ["As", 0.629, 0.8839, 0.035], ["As", 0.873, 0.6252, 0.0385], ["Ga", 0.9963, 0.2491, 0.9986], ["Ga", 0.2045, 0.0316, 0.9956], ["Ga", 0.0193, 0.7249, 0.0048], ["Ga", 0.2168, 0.5274, 0.9996], ["Ga", 0.5221, 0.2321, 0.003], ["Ga", 0.7399, 0.034, 0.0025], ["Ga", 0.5027, 0.7502, 0.0041], ["Ga", 0.7754, 0.4843, 0.0024], ["O", 0.9272, 0.7536, 0.966], ["Nb", 0.4753, 0.1865, 0.7613], ["O", 0.6781, 0.8984, 0.8668], ["O", 0.8512, 0.341, 0.3777], ["O", 0.6846, 0.4291, 0.7023], ["O", 0.7955, 0.9887, 0.6646], ["Nb", 0.6901, 0.042, 0.6983], ["Nb", 0.9471, 0.2162, 0.7466], ["O", 0.9776, 0.9391, 0.4542], ["O", 0.3542, 0.8808, 0.9015], ["O", 0.6185, 0.143, 0.8738], ["O", 0.9135, 0.8635, 0.788], ["O", 0.0141, 0.2219, 0.4498], ["O", 0.4582, 0.7276, 0.7089], ["Nb", 0.1227, 0.2843, 0.9072], ["O", 0.902, 0.3215, 0.7145], ["Nb", 0.7862, 0.3192, 0.6727], ["O", 0.5995, 0.7251, 0.8347], ["O", 0.5505, 0.0297, 0.9261], ["O", 0.0655, 0.8254, 0.8338], ["O", 0.7493, 0.501, 0.9542], ["Nb", 0.2029, 0.0636, 0.7446], ["Nb", 0.2511, 0.066, 0.4076], ["O", 0.3504, 0.1893, 0.8524], ["O", 0.0783, 0.1171, 0.9824], ["O", 0.6415, 0.143, 0.9788], ["O", 0.1339, 0.9301, 0.7734], ["O", 0.489, 0.5026, 0.9239], ["O", 0.6974, 0.9868, 0.8116], ["O", 0.9517, 0.0365, 0.5894], ["O", 0.7508, 0.8963, 0.7326], ["O", 0.8706, 0.7563, 0.8944], ["O", 0.5858, 0.9123, 0.6916], ["O", 0.9225, 0.0125, 0.85], ["Nb", 0.9258, 0.0602, 0.9374], ["O", 0.6119, 0.374, 0.8363], ["Nb", 0.1399, 0.7883, 0.7385], ["O", 0.6749, 0.6534, 0.7317], ["O", 0.1426, 0.4248, 0.7851], ["O", 0.5878, 0.648, 0.9766], ["Nb", 0.0376, 0.407, 0.8223], ["O", 0.6666, 0.1907, 0.6787], ["Nb", 0.4515, 0.6159, 0.409], ["O", 0.199, 0.0822, 0.4521], ["O", 0.9353, 0.0764, 0.7836], ["O", 0.8372, 0.9803, 0.9684], ["O", 0.1434, 0.1063, 0.367], ["O", 0.4086, 0.0441, 0.3982], ["Nb", 0.7679, 0.3534, 0.8166], ["O", 0.4359, 0.9452, 0.834], ["O", 0.1474, 0.7621, 0.9111], ["O", 0.2891, 0.7222, 0.7644], ["O", 0.3087, 0.4502, 0.9684], ["O", 0.449, 0.8426, 0.9679], ["Nb", 0.9019, 0.9504, 0.747], ["O", 0.9925, 0.8433, 0.7209], ["O", 0.9023, 0.2127, 0.6522], ["Nb", 0.0341, 0.989, 0.8154], ["Nb", 0.8938, 0.3912, 0.9364], ["Nb", 0.3477, 0.6306, 0.7308], ["O", 0.7262, 0.1319, 0.6059], ["O", 0.0887, 0.113, 0.9088], ["Nb", 0.249, 0.3513, 0.7549], ["O", 0.9377, 0.9633, 0.3831], ["O", 0.4778, 0.5435, 0.7505], ["Nb", 0.851, 0.0842, 0.6256], ["Nb", 0.6177, 0.586, 0.9346], ["O", 0.8034, 0.0719, 0.9038], ["Nb", 0.9834, 0.7106, 0.8122], ["Nb", 0.1206, 0.3409, 0.4288], ["O", 0.9059, 0.1079, 0.5053], ["O", 0.1444, 0.1107, 0.8122], ["O", 0.8144, 0.1062, 0.7312], ["O", 0.2771, 0.4718, 0.724], ["Nb", 0.0375, 0.0806, 0.4736], ["O", 0.0295, 0.0664, 0.7274], ["Nb", 0.356, 0.3736, 0.9307], ["O", 0.0504, 0.572, 0.8314], ["Nb", 0.3045, 0.0554, 0.8306], ["Nb", 0.5775, 0.8764, 0.8186], ["Nb", 0.5987, 0.7972, 0.7278], ["O", 0.8296, 0.6913, 0.83], ["Nb", 0.731, 0.7197, 0.8699], ["O", 0.8717, 0.4339, 0.8416], ["O", 0.0409, 0.7372, 0.3979], ["O", 0.2404, 0.2576, 0.401], ["O", 0.1918, 0.9184, 0.4029], ["O", 0.7379, 0.4545, 0.778], ["O", 0.4846, 0.2899, 0.8975], ["O", 0.119, 0.2366, 0.7478], ["O", 0.3299, 0.0595, 0.7808], ["O", 0.2419, 0.4127, 0.8983], ["O", 0.2057, 0.6932, 0.7058], ["O", 0.7761, 0.4152, 0.6402], ["O", 0.2016, 0.9803, 0.8608], ["Nb", 0.935, 0.8465, 0.4135], ["O", 0.3625, 0.3246, 0.7852], ["O", 0.9052, 0.2109, 0.9549], ["O", 0.4864, 0.6162, 0.451], ["O", 0.7066, 0.5754, 0.8888], ["O", 0.119, 0.0735, 0.5168], ["O", 0.0122, 0.9153, 0.9244], ["O", 0.5879, 0.6401, 0.3764], ["O", 0.1197, 0.6341, 0.9793], ["O", 0.0701, 0.3589, 0.9464], ["O", 0.2671, 0.2324, 0.9327], ["O", 0.5213, 0.1658, 0.808], ["O", 0.3244, 0.1951, 0.7323], ["O", 0.5637, 0.083, 0.7373], ["O", 0.6005, 0.7497, 0.9127], ["Nb", 0.9917, 0.1171, 0.5465], ["O", 0.8997, 0.3903, 0.987], ["O", 0.563, 0.3199, 0.7511], ["Nb", 0.491, 0.8777, 0.925], ["O", 0.0524, 0.4548, 0.4014], ["O", 0.1925, 0.4146, 0.46], ["O", 0.4901, 0.2807, 0.9585], ["O", 0.2344, 0.9415, 0.7175], ["O", 0.9306, 0.3148, 0.7885], ["O", 0.7247, 0.2985, 0.9253], ["Nb", 0.993, 0.7119, 0.9264], ["Nb", 0.7618, 0.0474, 0.8565], ["Nb", 0.6314, 0.4812, 0.7424], ["O", 0.7774, 0.1961, 0.83], ["O", 0.052, 0.6865, 0.7684], ["O", 0.9481, 0.3154, 0.8974], ["O", 0.3128, 0.7031, 0.3998], ["O", 0.6438, 0.1427, 0.3772], ["O", 0.7892, 0.7806, 0.4042], ["Nb", 0.177, 0.933, 0.9111], ["O", 0.4364, 0.4636, 0.3903], ["O", 0.1091, 0.3171, 0.8526], ["O", 0.0065, 0.2619, 0.557], ["Nb", 0.6033, 0.1975, 0.9301], ["Nb", 0.519, 0.2464, 0.8516], ["O", 0.2358, 0.97, 0.952], ["O", 0.9563, 0.5488, 0.9228], ["O", 0.549, 0.8381, 0.7716]]}, "definitions": "The barrier for holes is the channel's valence edge less the insulator's, and that for electrons is the insulator's conduction edge less the channel's. By our own rule, the glass's valence edge passes over one filled level for every 20 anions, which in oxides usually puts it 0.2 to 0.7 eV under the highest, and with nitrogen can put it further. Its conduction edge passes over up to as many empty levels that are spread over fewer than ten atoms.", "run_times": ["r²SCAN and HSE06 on the channel's crystal in our DFT code (8 atoms): 46 s on 16 vCPUs (Intel Xeon).", "melt, quench and vibrations of the glass with PET-MAD, 6 runs (98 atoms): 1,696 to 1,790 s each on 4 vCPUs (Intel Xeon).", "r²SCAN relaxation of the glass in our DFT code, 6 runs (98 atoms): 217 to 749 s each on 16 vCPUs (AMD EPYC, Intel Xeon).", "levels of the glass in our DFT code, once with HSE06 and twice with dielectric-dependent PBE0, 6 runs (98 atoms): 242 to 459 s each on 16 vCPUs (AMD EPYC).", "melt and quench of the insulator on the channel with PET-MAD, 10 runs (226 atoms): 1,109 to 1,940 s each on 16 vCPUs (AMD EPYC).", "r²SCAN relaxation of the stack in our DFT code, 10 runs (226 atoms): 314 to 863 s each on 16 vCPUs (AMD EPYC, Intel Xeon)."]}